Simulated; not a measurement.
{"formula": "Sc6Sn2O", "space_group": "P-3m1", "property": "orbital make-up of the electronic states", "method": {"name": "r²SCAN, with Löwdin's projections of the states", "program": "our DFT code", "known_error": "In our tests on 61 crystals, our DFT code and VASP agreed within 0.05 eV on a centre and 1 point on a share nine times in ten, but another choice of orbitals often changes a share by 10 to 60% of itself, and typically moves a centre by 0.1 eV, or by 0.3 for an early metal's d and 0.7 for a metal's p."}, "notes": ["Our DFT code projects the states on free atoms' orbitals, made orthogonal by Löwdin's method, and our own script averages over energy, so counts and shares are approximate.", "A shell's centre is the mean energy of the middle 80% of its filled states, over all its element's atoms, and its marks are the means around their 10% and 90% points. Its count includes its share of the bonds, so a formally empty shell has one too.", "What a shell has below the lowest energy that is counted, as in the 2s bands of N, O and F, is left out, so its count can be short.", "Energies are from the Fermi level, and states are counted down to −12 eV, or −17 for Sn 5s. A shell may have gaps between its marks, so its centre is a mean and needn't be a level. Weight in a distant band can pull a mark far out, and the centre too.", "Densities of states are of both spins, and are converged to about 5%, except beside narrow peaks and in dips. Those at the Fermi level are averaged over about 0.1 eV, so beside a steep edge they take in its tail.", "The rest of the states lies in shells that aren't named, such as most elements' outer s, or in no orbital, as between the atoms. Most metals' empty p shells aren't projected on, so their neighbours' counts and shares take in part of that weight.", "The d shell of Sc is wide enough to take in part of the neighbours' states, so its weight in the filled states and at the Fermi level can be too high.", "These states are calculated without spin–orbit coupling, which would split Sn 5p.", "The remaining notes are on the crystal's structure and ground state.", "r²SCAN can give a metal moments that are too large, or that the real one lacks, and can choose the wrong order."], "caution": "The crystal's structure or ground state is in some doubt; see the notes after the results.", "structure": {"cell": {"a": 6.312, "c": 5.197}, "sites": [["Sc", "6i", 0.1662, 0.8338, 0.2519], ["Sn", "2d", "1/3", "2/3", 0.7468], ["O", "1a", 0, 0, 0]], "relaxed_in": "r²SCAN", "starting_structure": "a calculated one from the Alexandria database"}, "values": {"filled_shells": {"Sc 3d": {"electrons_per_atom": 1.9, "centre_eV": -1.73, "lower_mark_eV": -5.7, "upper_mark_eV": -0.3}, "Sn 5s": {"electrons_per_atom": 1.4, "centre_eV": -8.2, "lower_mark_eV": -8.9, "upper_mark_eV": -6.4}, "Sn 5p": {"electrons_per_atom": 3.4, "centre_eV": -2.88, "lower_mark_eV": -4.2, "upper_mark_eV": -1.8}, "O 2p": {"electrons_per_atom": 5.0, "centre_eV": -6.77, "lower_mark_eV": -6.9, "upper_mark_eV": -5.9}}, "states_at_the_fermi_level_per_eV_per_atom": 0.56, "mean_states_per_eV_per_atom_in_ranges_from_the_fermi_level": {"−1.5 to 0 eV": 0.52, "−0.3 to 0 eV": 0.55, "0 to 0.3 eV": 0.95, "0 to 1.5 eV": 0.98}, "shares_at_the_fermi_level_percent": {"Sc 3d": 87, "Sn 5p": 3, "O 2p": 1, "the rest": 9}, "states_at_the_fermi_level_per_eV_per_atom_of_its_element": {"Sc 3d": 0.74, "Sn 5s": 0.004, "Sn 5p": 0.084, "O 2p": 0.027}}, "ground_state": {"method": "r²SCAN", "program": "our DFT code", "energy_above_hull_meV_per_atom": 6, "magnetic_order": "ferromagnetic", "kind_of_order_is_decided_in_this_method": false}, "notes_on_the_results": {"notes": ["Within 1.5 eV of the Fermi level the density of states, per eV and atom and averaged over about 0.1 eV, is highest (1.11) at +0.20 eV. Within 1.5 eV of the Fermi level it is lowest (0.16) at −1.45 eV.", "The remaining notes are on the crystal's structure and ground state.", "The magnetic order is undecided, since the lowest states are too close to rank with confidence."]}, "run_times": {"this_property": ["Our DFT code, r²SCAN single point with density of states (9 atoms, 7×7×7 k-mesh, 1,872-point k-mesh for the density of states, spin-polarised): 36 s on 16 vCPUs (AMD EPYC)."]}}